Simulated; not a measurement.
{"formula": "La2NiRh", "space_group": "Fm-3m", "property": "plasma frequency and Fermi velocity", "method": {"name": "r²SCAN", "program": "The DFT code and BoltzTraP2 26.3.1", "known_error": "In our tests on 28 metals, its plasma frequencies missed the measured ones by 13% in the median and were mostly too high, most of all in the magnets Fe and FeSn, at 1.7 and 2.6 times the measured."}, "notes": ["BoltzTraP2 interpolated the bands from 84 irreducible k-points. The sums over the Fermi surface are at 300 K, without spin–orbit coupling. The plasma frequency is Drude's, unscreened. All electrons are taken to have one mean free path λ, which isn't calculated. Correlations that make electrons heavier are left out."], "structure": {"cell": {"a": 7.114}, "sites": [["La", "8c", 0.25, 0.25, 0.25], ["Ni", "4a", 0, 0, 0], ["Rh", "4b", 0.5, 0.5, 0.5]], "relaxed_in": "r²SCAN", "starting_structure": "a calculated one from the Alexandria database"}, "values": {"plasma_frequency_eV": 4.95, "rms_fermi_velocity_1e5_m_per_s": 6.33, "resistivity_times_mean_free_path_1e-16_ohm_m2": 12.9}, "ground_state": {"method": "r²SCAN", "program": "dft", "energy_above_hull_meV_per_atom": 104, "magnetic_order": "none"}, "notes_on_the_results": {"notes": ["On their own k-mesh, these sums have 0.53 states per eV and atom at the Fermi level.", "The remaining notes are on the crystal's structure and ground state.", "Another structure of this formula, one from Alexandria in space group P2_1/m, lies 96 meV per atom below the crystal."]}, "run_times": {"this_property": ["r²SCAN single point with band energies, 3 runs (4 atoms, 8×8×8 k-mesh): from 8 s (bands at 35 k-points) to 17 s (bands at 320 k-points) on 4 vCPUs (Intel Xeon), summing to 35 s.", "BoltzTraP2, band interpolation and Boltzmann transport, 2 runs (4 atoms, 2 bands): 5 s (84 irreducible k-points) and 6 s (35 irreducible k-points) on 4 vCPUs (AMD EPYC).", "Together these used 3.1 vCPU-minutes."]}}